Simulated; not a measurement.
{"formula": "Ba2InMoO6", "space_group": "R-3m", "property": "Bader charges", "method": {"name": "r²SCAN+U (U = 2.7 eV on Mo), with Bader's analysis of the density", "program": "our DFT code", "known_error": "In our tests on over 100 crystals, our DFT code's and VASP's mean charges of an element differed by 0.01 e in the median, and by about 0.3 e at most, in perchlorates, where our DFT code's match a calculation with all the electrons."}, "notes": ["Sites are numbered by element in the order of the structure's list, and are given only where an element's atoms differ by 0.05 e or more.", "A Bader charge is not an oxidation state: in a salt it's usually smaller, and in an alloy it also counts how the atoms share the space.", "Our own script averages the atoms' charges, and gives any maximum of the density on a bond between two like atoms of a non-metal or metalloid to those atoms.", "The remaining notes are on the crystal's structure and ground state.", "The gap in r²SCAN+U may be too narrow, but a U on Mo or W can also open a gap in a crystal that is really a metal.", "r²SCAN+U can choose the wrong magnetic order, or give one to a crystal that really has none.", "A U can give moments to a compound with one d electron that really has none, as it does the metal SrVO₃, and VO₂, whose ions really pair."], "values": {"mean_charges_e": {"Ba": 1.62, "In": 1.93, "Mo": 2.62, "O": -1.3}, "charges_of_unlike_sites_e": {"Mo1": 2.7, "Mo2": 2.54}, "mean_basin_volumes_Å3": {"Ba": 23.3, "In": 11.1, "Mo": 9.0, "O": 13.7}}, "structure": {"cell": {"a": 5.946, "c": 29.203}, "sites": [["Ba", "6c", 0, 0, 0.1303], ["Ba", "6c", 0, 0, 0.2816], ["In", "6c", 0, 0, 0.4054], ["Mo", "3a", 0, 0, 0], ["Mo", "3b", 0, 0, 0.5], ["O", "18h", 0.1551, 0.8449, 0.4597], ["O", "18h", 0.1566, 0.8434, 0.0382]], "relaxed_in": "r²SCAN+U (U = 2.7 eV on Mo)", "starting_structure": "a calculated one from the Alexandria database"}, "ground_state": {"method": "r²SCAN+U", "program": "our DFT code", "energy_above_hull_meV_per_atom": 73, "magnetic_order": "ferromagnetic"}, "run_times": {"this_property": ["Our DFT code, r²SCAN+U single point with Bader charges (20 atoms, 256 k-points, spin-polarised): 37 s on 16 vCPUs (Intel Xeon)."]}}